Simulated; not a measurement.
{"formula": "Ac2SeSF2", "space_group": "P-3m1", "property": "band gap", "method": {"name": "HSE06, without phonons or spin–orbit coupling, but for the values that name the coupling", "program": "dft", "known_error": "In our tests on 150 semiconductors to which it gave 1 to 4 eV, HSE06 missed the measured gap by 0.3 eV on average, and was up to about 1 eV too narrow in ionic ones."}, "notes": ["The change that spin–orbit coupling makes to the gap is from HSE06 made self-consistent with it.", "In our tests on 16 gaps under 4 eV, HSE06 with the coupling was 0.2 eV narrower than measured on average, and it can be 1 eV narrower in an ionic crystal."], "structure": {"cell": {"a": 4.35, "c": 8.2}, "sites": [["Ac", "2d", "1/3", "2/3", 0.2587], ["Se", "1a", 0, 0, 0], ["S", "1b", 0, 0, 0.5], ["F", "2d", "1/3", "2/3", 0.7389]], "relaxed_in": "r²SCAN", "starting_structure": "a calculated one from the Alexandria database"}, "values": {"band_gap_eV": 3.16, "gap_type": "direct", "valence_top_at": "Γ", "conduction_bottom_at": "Γ", "least_direct_gap_eV": 3.16, "band_gap_with_spin_orbit_eV": 3.01, "least_direct_gap_with_spin_orbit_eV": 3.01}, "ground_state": {"method": "r²SCAN", "program": "dft", "energy_above_hull_meV_per_atom": 7, "band_gap_eV": 2.7, "band_gap_with_spin_orbit_eV": 2.57, "magnetic_order": "none"}, "run_times": {"this_property": ["HSE06 single point with band energies (6 atoms, 81 k-points, bands at 2 k-points): 14 s on 16 vCPUs (AMD EPYC).", "HSE06 single point (6 atoms, 36 k-points): 6 s on 16 vCPUs (AMD EPYC).", "HSE06+SOC single point (6 atoms, 36 k-points): 2.2 min on 16 vCPUs (AMD EPYC).", "Together these used 41 vCPU-minutes."]}}